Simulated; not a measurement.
{"formula": "Pd6Cu5Bi", "space_group": "Cmmm", "property": "plasma frequency and Fermi velocity", "method": {"name": "r²SCAN", "program": "The DFT code and BoltzTraP2 26.3.1", "known_error": "In our tests on 28 metals, its plasma frequencies missed the measured ones by 13% in the median and were mostly too high, most of all in the magnets Fe and FeSn, at 1.7 and 2.6 times the measured."}, "notes": ["BoltzTraP2 interpolated the bands from 1367 irreducible k-points. The sums over the Fermi surface are at 300 K, without spin–orbit coupling. The plasma frequency is Drude's, unscreened. All electrons are taken to have one mean free path λ, which isn't calculated. Correlations that make electrons heavier are left out."], "values": {"plasma_frequency_eV": 4.68, "rms_fermi_velocity_1e5_m_per_s": 6.53, "resistivity_times_mean_free_path_1e-16_ohm_m2": 15.3, "lowest_plasma_frequency_eV": 3.92, "highest_plasma_frequency_eV": 5.56, "resistivity_times_mean_free_path_along_best_axis_1e-16_ohm_m2": 11.5, "resistivity_times_mean_free_path_along_worst_axis_1e-16_ohm_m2": 20.7}, "structure": {"cell": {"a": 4.067, "b": 12.207, "c": 6.914}, "sites": [["Pd", "4k", 0, 0, 0.2311], ["Pd", "8n", 0, 0.3307, 0.2375], ["Cu", "2b", 0.5, 0, 0], ["Cu", "4i", 0, 0.1678, 0], ["Cu", "4j", 0, 0.1791, 0.5], ["Bi", "2c", 0.5, 0, 0.5]], "relaxed_in": "r²SCAN", "starting_structure": "a calculated one from the Alexandria database"}, "ground_state": {"method": "r²SCAN", "program": "dft", "energy_above_hull_meV_per_atom": 12, "magnetic_order": "none"}, "notes_on_the_results": {"notes": ["The plasma frequency is 5.56 eV along c, 4.42 along a and 3.92 along b, with a root mean square of 4.68. On their own k-mesh, these sums have 0.28 states per eV and atom at the Fermi level.", "The resistivity times λ is 11.5 × 10⁻¹⁶ Ω m² along c, 16.6 along a and 20.7 along b, with a harmonic mean of 15.3."]}, "run_times": {"this_property": ["r²SCAN single point with band energies, 8 runs (12 atoms, 300 k-points): from 12 s (bands at 88 k-points) to 33 s (bands at 551 k-points) on 16 vCPUs (AMD EPYC), summing to 3.3 min.", "BoltzTraP2, band interpolation and Boltzmann transport, 4 runs (12 atoms): from 7 s (5 bands, 88 irreducible k-points) to 14 s (6 bands, 1,367 irreducible k-points) on 4 vCPUs (AMD EPYC), summing to 35 s.", "Together these used 55 vCPU-minutes."]}}